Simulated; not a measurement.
{"formula": "InSe", "space_group": "R3m", "property": "a dopant's or impurity's charge states, levels and formation energy", "of": {"defect": "interstitial Au"}, "series": ["Guests between the atoms in InSe (R3m)", "Au between the atoms in different crystals"], "results": {"r²SCAN+rVV10": {"method": {"name": "r²SCAN+rVV10 supercell at one k-point, searched from several starting structures in PBEsol, corrected for its size, and set against HSE06's band edges, with the energies of the states that are stable or nearly so from a larger supercell of 128 atoms at four k-points", "program": "VASP 6.6.1 for the supercells and the alignment of the band edges, and our DFT code for the host's permittivities, gap in HSE06 and competing phases, with our own scripts for the search, the relaxations and the size correction", "known_error": "As it's run here, against 10 measured levels of interstitials (all in Si or Ge), this method was 0.08 eV off on average, or 7% of the gap (18% at worst), where guessing mid-gap is 27% off. Any that it didn't find in the gap (2) count as at its edge. That passed our mark. As it's run here, against 33 measured levels of 4d and 5d metals on a site (21 in Si or Ge), this method was 0.18 eV off on average, or 14% of the gap (35% at worst), and mostly too high, where guessing mid-gap is 26% off. Any that it didn't find in the gap (5) count as at its edge. That passed our mark. The tests of the method as it's run here weren't blind: the calculation, and our rules for which values count, were refined after results on those cases had been seen, though nothing was fitted to them. Formation energies were checked only for 8 interstitial 3d metals in Si, and were 0.43 eV (16%) from measured ones on average, and mostly too low.", "formation_energies": "They are VASP's, all raised by 0.01 eV, which is our DFT code's difference from it on single points at a charge of +1, each with its own elements. That is because VASP's PAW files here are lighter."}, "values": {"host_band_gap_in_HSE06_eV": 1.16, "stable_charges": [1, 0, -1], "transition_levels": [{"charges": "+1/0", "above_valence_band_eV": 0.83, "below_conduction_band_eV": 0.32}, {"charges": "0/-1", "above_valence_band_eV": 0.95, "below_conduction_band_eV": 0.2}], "formation_energy_with_fermi_level_at_valence_band_top_eV": {"+2": 1.44, "+1": 0.73, "0": 1.56, "-1": 2.52, "-2": 4.54}, "formation_energy_with_fermi_level_in_mid_gap_eV": 1.31, "growth_for_these_energies": {"favours_the_defect": "most", "chemical_potentials_from_elements_at_0_K_eV": {"Au": 0.0}, "in_equilibrium_with": ["elemental Au"]}, "unpaired_electrons": {"+1": 0, "0": 1, "-1": 0}, "capture_of_a_carrier": {"check_of_the_relaxation_energy": {"method": "r²SCAN+rVV10 in VASP, on its own structures, corrected for each cell's size", "in_the_first_supercell_at_one_k_point_eV": 0.48, "in_128_atoms_with_four_k_points_eV": 0.48}, "charge_before": 0, "captures": "hole", "zero_phonon_line_eV": 0.83, "relaxation_energy_eV": 0.48, "mean_phonon_energy_meV": null, "huang_rhys_factor": null, "classical_barrier_to_nonradiative_capture_eV": null, "emission_peak_if_radiative_eV": null, "emission_width_at_300_K_eV": null}}, "bader_charges": {"method": "Bader's partition of r²SCAN+rVV10's density in our DFT code, on VASP's structures and spins, in units of e. They are usually much smaller than formal charges.", "by_the_cell's_charge": {"+1": {"guest": 0.05, "nearest_neighbours": [{"element": "Se", "count": 2, "mean_charge": -0.69, "in_the_perfect_crystal": -0.77}]}, "0": {"guest": -0.71, "nearest_neighbours": [{"element": "In", "count": 6, "mean_charge": 0.85, "in_the_perfect_crystal": 0.77}]}, "−1": {"guest": -0.82, "nearest_neighbours": [{"element": "In", "count": 6, "mean_charge": 0.81, "in_the_perfect_crystal": 0.77}]}}}, "second_code": {"method": "Our DFT code repeated the stable states in r²SCAN+rVV10 as single points on VASP's structures and spins, with its own PAW files and its own energies of the elements. It then searched each for a lower electronic state, with the spin free and the atoms held. The structures, the band edges, any change in a larger supercell and any hydrogen-like estimate are taken from the first calculation, so those aren't checked.", "levels_above_valence_band": {"(+1/0)": {"VASP_eV": 0.83, "dft_eV": 0.84, "difference_as_percent_of_the_gap": 0.3}, "(0/−1)": {"VASP_eV": 0.95, "dft_eV": 0.97, "difference_as_percent_of_the_gap": 1.5}}, "formation_energy_from_the_elements_in_mid_gap": {"VASP_eV": 1.3, "dft_eV": 1.31, "difference_as_percent": 0.5}, "search_by_charge": {"+1": "It found no state more than 0.05 eV lower.", "0": "It found no state more than 0.05 eV lower.", "−1": "It found no state more than 0.05 eV lower."}}, "g0w0": {"method": "Our DFT code ran G₀W₀ from r²SCAN, without spin–orbit coupling, on the host's own cell, with a k-mesh of 7×7×3, and on the defect's closed shells, with the supercell's 48 sites and one k-point. A closed shell's quasiparticle gives the level with the atoms held, and our own code corrects that for the cell's size, taking its charge as a point. VASP's energy of the relaxation that follows is added where an electron leaves, and subtracted where one arrives. A level that takes several electrons at once is the mean of its steps. These levels weren't converged in the cell's size or checked against measurements, and a d or f level can depend strongly on the functional from which G₀W₀ starts.", "host's_gap_eV": 1.38, "levels": {"(0/−1)": {"r²SCAN+rVV10's_level_as_percent_of_HSE06's_gap": 82, "G₀W₀'s_level_above_its_valence_band_eV": 1.17, "as_percent_of_its_gap": 85, "steps": [{"from_charge": -1, "to_charge": 0, "G₀W₀'s_level_with_the_atoms_held_eV": 0.97, "r²SCAN+rVV10's_relaxation_energy_eV": 0.2, "change_in_a_larger_supercell_eV": -0.01}]}}}}, "HSE06": {"method": {"name": "HSE06 supercell at one k-point, with the atoms relaxed from where r²SCAN+rVV10 left them after a search in PBEsol, and corrected for its size, with r²SCAN+rVV10's changes of energy in a larger supercell of 128 atoms at four k-points", "program": "Our DFT code, after the semilocal runs in VASP 6.6.1, with our own scripts for the search, the relaxations and the size correction", "known_error": "As it's run here, against 9 measured levels of interstitials (all in Si or Ge), this method was 0.13 eV off on average, or 12% of the gap (28% at worst), where guessing mid-gap is 26% off. Any that it didn't find in the gap (2) count as at its edge. That missed our pass mark, since it lacked over a fifth of the levels. It gave no value for 1 more. As it's run here, against 33 measured levels of 4d and 5d metals on a site (21 in Si or Ge), this method was 0.12 eV off on average, or 10% of the gap (32% at worst), and mostly too high, where guessing mid-gap is 26% off. Any that it didn't find in the gap (6) count as at its edge. That passed our mark. The tests of the method as it's run here weren't blind: the calculation, and our rules for which values count, were refined after results on those cases had been seen, though nothing was fitted to them."}, "values": {"host_band_gap_eV": 1.14, "stable_charges": [1, 0, -1], "transition_levels": [{"charges": "+1/0", "rests_on": "a hydrogen-like model with r²SCAN's band mass", "above_valence_band_eV": 1.13, "below_conduction_band_eV": 0.02, "kind": "shallow donor"}, {"charges": "0/-1", "above_valence_band_eV": 1.13, "below_conduction_band_eV": 0.01}]}}, "DD-RSH-CAM": {"method": {"name": "DD-RSH-CAM supercell at one k-point, with the atoms relaxed from where r²SCAN+rVV10 left them after a search in PBEsol, and corrected for its size, with r²SCAN+rVV10's changes of energy in a larger supercell of 128 atoms at four k-points", "program": "Our DFT code, after the semilocal runs in VASP 6.6.1, with our own scripts for the search, the relaxations and the size correction", "known_error": "As it's run here, against 9 measured levels of interstitials (all in Si or Ge), this method was 0.23 eV off on average, or 20% of the gap (54% at worst), and mostly too high, where guessing mid-gap is 26% off. Any that it didn't find in the gap (2) count as at its edge. That missed our pass mark, since it lacked over a fifth of the levels. It gave no value for 1 more. As it's run here, against 31 measured levels of 4d and 5d metals on a site (21 in Si or Ge), this method was 0.17 eV off on average, or 13% of the gap (32% at worst), and mostly too high, where guessing mid-gap is 25% off. Any that it didn't find in the gap (6) count as at its edge. That passed our mark. It gave no value for 2 more. The tests of the method as it's run here weren't blind: the calculation, and our rules for which values count, were refined after results on those cases had been seen, though nothing was fitted to them."}, "values": {"host_band_gap_eV": 1.45, "stable_charges": [1, -1], "further_charges_may_be_stable": true, "transition_levels": [{"charges": "+1/-1", "above_valence_band_eV": 1.29, "below_conduction_band_eV": 0.16}]}}}, "formation_energy_from_the_elements_in_mid_gap": {"about": "The guest comes from its element at 0 K, and any atom that it replaces returns to its own, so no compound limits their chemical potentials. The Fermi level is in the middle of HSE06's gap, and each method has its own lowest charge there. The elements have r²SCAN's structures and magnetic orders in each method, but for weak moments and moves worth under 0.05 eV, and any change that r²SCAN found in a larger supercell is added in each. Unless it's noted otherwise, the r²SCAN and rev-vdW-DF2 values are VASP's, shifted by our DFT code's difference from it on single points in r²SCAN. The HSE06 value comes from the same code and supercells as its levels, with no dispersion forces. The rev-vdW-DF2 value comes from single points in VASP on r²SCAN's structures and spins, at each charge within 0.5 eV of the lowest in r²SCAN. HSE06's and rev-vdW-DF2's formation energies haven't been checked against measurements.", "r²SCAN+rVV10": {"program": "VASP, shifted towards our DFT code", "charge": 1, "energy_eV": 1.31}, "HSE06": {"program": "our DFT code", "charge": 1, "energy_eV": 1.19, "by_charge_with_fermi_level_at_valence_band_top_eV": {"+1": 0.61}}, "rev-vdW-DF2": {"program": "VASP, shifted towards our DFT code", "charge": 1, "energy_eV": 1.29}, "agreement": {"on_the_sign": "they agree", "spread_eV": 0.12, "spread_as_percent_of_the_mean_size": 9}}, "explaining_quantities": {"about": "These are for the first supercell, and the charges that came out stable, except those whose energy is only an estimate. Each functional relaxes from the last one's structure, and stops once it's predicted to gain under 8 meV more (16 in r²SCAN, after its first step), so distances may be a few hundredths of an Å off its own minimum, or still the last one's. One k-point can split bonds that should be equal, by as much as 6% for a soft centre in a narrow gap, and so a splitting of that size doesn't show a real distortion. A guest's move off its site may be false too. Orbitals are Kohn–Sham ones at the supercell's one k-point, which misses the band edges, and count from that functional's own valence-band top with no correction for the cell's charge, so they aren't transition levels. The nearest atoms needn't all be bonded.", "host_band_edges_on_r²SCAN+rVV10's_structure_with_the_mean_potentials_aligned": {"r²SCAN+rVV10": {"valence_band_top_eV": 0.0, "conduction_band_bottom_eV": 0.79}, "HSE06": {"valence_band_top_eV": -0.2, "conduction_band_bottom_eV": 0.96}}, "host_static_permittivity_in_r²SCAN_principal_values": [7.6, 10.7, 10.7], "r²SCAN+rVV10": {"moments_and_shares": "within VASP's atomic spheres", "by_charge": {"+1": {"no_atom_moved_in_this_functional": true, "nearest_atoms_Å": {"Se": [2.42, 2.42, 3.37], "In": [3.37]}, "largest_move_of_a_host_atom_Å": 0.61, "the_cell's_moment_μB": 0, "highest_filled_orbital": {"eV": -0.21, "percent_on_the_guest": 1}, "lowest_empty_orbital": {"eV": 1.55, "percent_on_the_guest": 1}}, "0": {"no_atom_moved_in_this_functional": true, "nearest_atoms_Å": {"In": [2.75, 2.77, 2.77, 2.77, 2.77, 2.77]}, "largest_move_of_a_host_atom_Å": 0.13, "the_cell's_moment_μB": 1, "moment_on_the_guest_μB": 0.13, "highest_filled_orbital": {"eV": 0.45, "percent_on_the_guest": 21}, "lowest_empty_orbital": {"eV": 0.76, "percent_on_the_guest": 22}}, "-1": {"no_atom_moved_in_this_functional": true, "nearest_atoms_Å": {"In": [2.76, 2.77, 2.79, 2.79, 2.79, 2.8]}, "largest_move_of_a_host_atom_Å": 0.16, "the_cell's_moment_μB": 0, "highest_filled_orbital": {"eV": 0.52, "percent_on_the_guest": 23}, "lowest_empty_orbital": {"eV": 1.53, "percent_on_the_guest": 2}}}}, "HSE06": {"moments_and_shares": "Hirshfeld's and Voronoi's, in our DFT code", "by_charge": {"+1": {"nearest_atoms_Å": {"Se": [2.41, 2.41, 3.4], "In": [3.37]}, "largest_move_of_a_host_atom_Å": 0.58, "the_cell's_moment_μB": 0, "highest_filled_orbital": {"percent_on_the_guest": 1}, "lowest_empty_orbital": {"eV": 1.98, "percent_on_the_guest": 1}}, "-1": {"no_atom_moved_in_this_functional": true, "nearest_atoms_Å": {"In": [2.75, 2.77, 2.79, 2.79, 2.8, 2.8]}, "largest_move_of_a_host_atom_Å": 0.16, "the_cell's_moment_μB": 0, "highest_filled_orbital": {"eV": 0.69, "percent_on_the_guest": 20}, "lowest_empty_orbital": {"eV": 1.94, "percent_on_the_guest": 2}}}}, "DD-RSH-CAM": {"moments_and_shares": "Hirshfeld's and Voronoi's, in our DFT code", "by_charge": {"+1": {"nearest_atoms_Å": {"Se": [2.41, 2.42, 3.4], "In": [3.37]}, "largest_move_of_a_host_atom_Å": 0.59, "the_cell's_moment_μB": 0, "highest_filled_orbital": {"percent_on_the_guest": 1}, "lowest_empty_orbital": {"eV": 2.25, "percent_on_the_guest": 2}}, "-1": {"nearest_atoms_Å": {"In": [2.76, 2.78, 2.8, 2.8, 2.8, 2.81]}, "largest_move_of_a_host_atom_Å": 0.17, "the_cell's_moment_μB": 0, "highest_filled_orbital": {"eV": 0.69, "percent_on_the_guest": 20}, "lowest_empty_orbital": {"eV": 2.25, "percent_on_the_guest": 2}}}}}, "structure": {"host": {"relaxed_in": "r²SCAN+rVV10", "relaxed_by": "our DFT code", "cell": {"a": 4.019, "c": 25.252}, "sites": [["In", "3a", 0, 0, 0], ["In", "3a", 0, 0, 0.1103], ["Se", "3a", 0, 0, 0.2832], ["Se", "3a", 0, 0, 0.4938]], "starting_structure": "a calculated one from the Materials Project"}, "defect_in_r²SCAN+rVV10": {"supercell_vectors_Å": [[-8.038, 2.32, -8.417], [-2.01, -8.122, -8.417], [-10.048, 1.16, 8.417]], "the_16_nearest_atoms_from_the_guest_by_charge_Å": {"+1": [["Se", -0.97, -0.57, -2.14], ["Se", 0.98, 0.58, 2.13], ["Se", -0.96, -2.83, 1.55], ["In", 1.23, 0.68, -3.07], ["Se", 1.03, 2.84, -1.58], ["Se", -2.97, 0.6, 1.56], ["Se", 3.02, -0.57, -1.58], ["In", 1.03, -1.95, 3.03], ["In", -1.2, 1.88, 3.01], ["In", -3.2, 0.71, -2.91], ["In", -0.99, -3.15, -2.91], ["Se", 2.97, -2.88, 1.51], ["Se", -2.97, 2.91, -1.5], ["Se", -1.03, 4.03, 1.5], ["Se", 1.05, -4.03, -1.49], ["In", -2.99, -1.71, 2.84]], "0": [["In", 2.0, -1.13, -1.51], ["In", 2.04, -1.14, 1.49], ["In", -0.01, 2.33, -1.5], ["In", -2.05, -1.13, -1.49], ["In", -2.04, -1.14, 1.5], ["In", -0.01, 2.34, 1.49], ["Se", 0.0, -2.35, 2.75], ["Se", -0.04, -2.34, -2.77], ["Se", 2.06, 1.21, 2.76], ["Se", -2.07, 1.21, 2.77], ["Se", 2.06, 1.22, -2.78], ["Se", -2.07, 1.22, -2.78], ["In", -0.01, -4.6, 1.38], ["In", -0.02, -4.61, -1.42], ["In", 4.0, 2.34, -1.39], ["In", -4.02, 2.34, 1.38]], "-1": [["In", 2.04, -1.16, -1.45], ["In", -0.01, 2.36, -1.45], ["In", -2.09, -1.17, 1.43], ["In", 2.09, -1.17, 1.44], ["In", -2.09, -1.14, -1.45], ["In", -0.02, 2.41, 1.43], ["Se", -0.01, -2.33, 2.69], ["Se", -0.04, -2.33, -2.73], ["Se", 2.03, 1.2, 2.71], ["Se", -2.05, 1.19, 2.71], ["Se", 2.04, 1.2, -2.74], ["Se", -2.07, 1.22, -2.75], ["In", -0.01, -4.6, 1.37], ["In", -0.02, -4.6, -1.41], ["In", 4.0, 2.33, 1.39], ["In", 3.99, 2.34, -1.4]]}}}, "notes": {"on all the methods": ["Charges from +3 to −3 were calculated, in a supercell of 48 atoms whose images lie 11.9 Å apart. There, at one mean-value k-point, away from Γ, VASP relaxed 155 defect structures with PBEsol, and then, with r²SCAN+rVV10, the best at each charge that the defect held. A relaxation stops, often at its first step in the second functional, once it is predicted to gain under 4 meV more in the first or 8 meV in the second (16 after its first step), and that gain is counted. One that runs out of steps may have up to 50 meV left. The size correction (after Kumagai and Oba) uses a static permittivity of 7.6 to 10.7 by axis. Of the structures in PBEsol, 96 began from random places, at charges of +2, +1, 0 and −1, and 25 of these came to no usable end. An earlier best structure at each such charge was also relaxed further in PBEsol, towards a tolerance of 0.2 meV. Where PBEsol left other forms near the best there, the lowest few were relaxed in r²SCAN+rVV10 too. Last, twelve in PBEsol began from the best structure of a nearby charge. That stage, with its finds carried to nearby charges, lowered the first supercell's own state by 0.24 eV at +1.", "Only its likeliest places and some random ones were calculated, so a lower one may have been missed.", "A guest that takes a host atom's site, and leaves that atom between the others, can count as this defect too, but the search often misses such forms. The values aren't compared with those of the two as separate defects, which may cost less.", "Only the nearest neighbours are listed, so longer bonds may be left out.", "Every value leaves out spin–orbit coupling, which in r²SCAN+rVV10 narrows the host's gap by 0.02 eV (3%). It is strong in the 5d shell of Au, so any level or spin that involves that shell is less sure.", "The host was relaxed with its symmetry kept. On a coarser k-mesh that both codes took, VASP's gap with the supercell's PAW files differs from our DFT code's in HSE06 by −0.017 eV (−1.5%), and in DD-RSH-CAM by −0.008 eV (−0.5%).", "DD-RSH-CAM's share of exact exchange comes from the electronic permittivity in r²SCAN, and wasn't made self-consistent. Fitted to the screening in the random-phase approximation on r²SCAN's bands, its inverse range is 1.18 Å⁻¹.", "The search can still miss a lower structure. In 91 settled defects of a random sample, twelve further random starting structures at each charge that they held lowered the least energy at some Fermi level by over 0.1 eV in 11, in r²SCAN's first supercell. The median of those falls was 0.4 eV (17% of the gap), and the largest 1.9 eV. Counting unstable charges too, 27 of 424 states fell by over 0.1 eV. This record's search had one more round than was tested there, and how often that still misses a structure wasn't measured.", "At a charge of +1, the search's last stage replaced its earlier state, for a gain of under 0.5 eV. That earlier state could still be the lower in a larger supercell or a hybrid.", "To scale any error here, 0.1 eV is 8.7% of this crystal's gap in HSE06. The tests and other runs of ours that the methods' notes cite mostly used earlier builds of the programs."], "on r²SCAN+rVV10": ["Aligned by the mean electrostatic potential, HSE06's valence-band top lies 0.20 eV below r²SCAN+rVV10's, and its conduction-band bottom 0.17 eV above r²SCAN+rVV10's, whose gap is 0.79 eV with the supercell's settings. Unless it is said below, a deep level stays put while those edges move, so its depth changes by that edge's shift.", "With r²SCAN+rVV10, VASP also relaxed the states that are stable or nearly so in a larger supercell, of 128 atoms whose images lie 16.1 Å apart, and corrected them likewise. That changed their energies by +0.04 eV at +1, +0.02 eV at 0 and +0.01 eV at −1. In that cell they and the perfect crystal were last relaxed with four k-points in place of one, which by itself changed their energies by up to 0.01 eV. The results include those changes, while the structures and the relaxation that follows a capture are the first cell's. Any other charge takes the change of the nearest one that was repeated. Counting from the valence-band top, the first cell alone gave (+1/0) at 0.85 eV; (0/−1) at 0.96 eV.", "At a charge of +1, it has 2 Se at 2.42 Å. At a charge of 0, with one unpaired electron, it has 6 In at 2.77 Å. At a charge of −1, it has 6 In at 2.76 to 2.80 Å.", "At a charge of 0 the defect can capture a hole from the valence-band top, which frees 0.83 eV. The atoms then rearrange, by 61.4 amu^½ Å in mass-weighted distance, and give 0.48 eV to phonons, so the emission peaks at 0.36 eV. Of that relaxation, 0.09 eV is the correction for the cell's size, mostly for the ions' polarisation beyond it. The motion and its forces are only those within the cell. An atom moves by 1.5 Å or more, even to the nearest copy of the final structure. Any error in HSE06's gap passes into these energies. One pair of parabolas doesn't describe so long a move, so the phonons' energy, the Huang–Rhys factor and the barrier can't be trusted. This isn't the light of a transition within Au's own d or f shells, which wasn't calculated. By these energies so much of what the capture frees goes to phonons that it would hardly give light, so its peak and width are only for information. In our tests of an earlier version of this method in GaN, emission peaks were 0.15 to 0.9 eV too low, or 4 to 26% of its gap.", "At a charge of −3 at least one starting structure didn't settle, or moved atoms too far out for this cell, and is left out. Where Au has a partly filled d or f shell, its levels are less sure, since r²SCAN misplaces such a shell.", "With the Fermi level at the valence-band top, the formation energy is 2.18 eV at a charge of +3 and 6.50 eV at −3. By these runs those charges are never stable, and in a larger cell the defect may not keep them.", "At a charge of +2, where it isn't stable, the last carriers may be the band's own, which only so small a cell holds near the defect. The charge 0 is stable by only 0.06 eV, which is within this method's error, so it may not be stable at all.", "The chemical potentials rest on energies at 0 K in r²SCAN+rVV10, by our DFT code, of the elements, the host and any competing phases, each relaxed within its symmetry and searched for lower magnetic states in small cells. Those phases were picked from lists of known and predicted crystals by earlier calculations and learned potentials' estimates, so one may have been missed. Unmeasured cells that seem to be only the host with a little of the guest weren't counted."], "on HSE06": ["Our DFT code then relaxed the perfect cell and seven of the defect's structures in HSE06, on the same lattice but without dispersion forces. The perfect cell's atoms moved by up to 0.02 Å, which gained 0.04 eV, and the defect's structures were given the same moves beforehand. The valence-band top and the gap of 1.15 eV are HSE06's by our DFT code for the crystal's own cell, whose atoms were relaxed likewise, but on a k-mesh and with its symmetry kept. That narrowed the gap by 0.01 eV.", "At each structure's end our DFT code searched for a lower electronic state, with the net spin free. The atoms were held in that search, so it can miss a state that is lower only once they have moved. For the states that count it found none more than 0.03 eV lower.", "With r²SCAN+rVV10, VASP also relaxed the states that are stable or nearly so in a larger supercell, of 128 atoms whose images lie 16.1 Å apart, and corrected them likewise. That changed their energies by +0.04 eV at +1, +0.02 eV at 0 and +0.01 eV at −1. In that cell they and the perfect crystal were last relaxed with four k-points in place of one, which by itself changed their energies by up to 0.01 eV. HSE06 wasn't run in that cell, and its energies at those charges are given the same changes. Any other charge takes the change of the nearest one that was repeated.", "As the Fermi level rises through the gap, the defect's charge goes from +1 to 0, then −1. (+1/0) is shallow: no deeper state of its electron was found, and a hydrogen-like model with a calculated band mass of 0.13 free-electron masses binds it by roughly 0.019 eV. (0/−1) lies 1.13 eV above the valence-band top and 0.01 eV below the conduction-band bottom.", "Counting from the valence-band top, the study from r²SCAN+rVV10's energies, in HSE06's gap of 1.16 eV on r²SCAN's structure, has (+1/0) at 0.83 eV; (0/−1) at 0.95 eV.", "At a charge of +1, it has 2 Se at 2.41 Å. At a charge of −1, it has 6 In at 2.75 to 2.80 Å.", "The defect's own relaxation in HSE06 gained 0.02 eV at +3, 0.01 eV at +2, 0.02 eV at +1, 0.01 eV at 0, 0.00 eV at −1, 0.01 eV at −2 and 0.01 eV at −3.", "At a charge of −3 at least one starting structure didn't settle, or moved atoms too far out for this cell, and is left out. Where Au has a partly filled d or f shell, its levels are less sure, since its starting structures and spins come from semilocal functionals, and a hybrid too can misplace such a shell.", "A shallow level's depth isn't the hybrid's own, since the model takes the mass and permittivity that the study in r²SCAN used. The level (0/−1) lies so near the conduction-band bottom that the charge −1 may not be stable."], "on DD-RSH-CAM": ["Our DFT code then relaxed the perfect cell and seven of the defect's structures in DD-RSH-CAM, on the same lattice but without dispersion forces. The perfect cell's atoms moved by up to 0.01 Å, which gained 0.04 eV, and the defect's structures were given the same moves beforehand. The valence-band top and the gap of 1.45 eV are DD-RSH-CAM's by our DFT code for the crystal's own cell, whose atoms were relaxed likewise, but on a k-mesh and with its symmetry kept. That narrowed the gap by 0.03 eV. DD-RSH-CAM's share of exact exchange falls from 100% at short range to 14% at long range, which is the inverse of the crystal's electronic permittivity, and is half way between at 0.4 Å.", "At each structure's end our DFT code searched for a lower electronic state, with the net spin free. The atoms were held in that search, so it can miss a state that is lower only once they have moved. For the states that count it found none more than 0.03 eV lower.", "With r²SCAN+rVV10, VASP also relaxed the states that are stable or nearly so in a larger supercell, of 128 atoms whose images lie 16.1 Å apart, and corrected them likewise. That changed their energies by +0.04 eV at +1, +0.02 eV at 0 and +0.01 eV at −1. In that cell they and the perfect crystal were last relaxed with four k-points in place of one, which by itself changed their energies by up to 0.01 eV. DD-RSH-CAM wasn't run in that cell, and its energies at those charges are given the same changes. Any other charge takes the change of the nearest one that was repeated.", "As the Fermi level rises through the gap, the defect's charge goes from +1 to −1. (+1/−1) lies 1.29 eV above the valence-band top and 0.16 eV below the conduction-band bottom. It takes more than one electron at once, but there the charge 0 lies 0.09 eV higher, so near that a negative U isn't shown.", "Counting from the valence-band top, the study from r²SCAN+rVV10's energies, in HSE06's gap of 1.2 eV, has (+1/0) at 0.83 eV; (0/−1) at 0.95 eV. That puts (+1/0) 0.32 eV and (0/−1) 0.20 eV below HSE06's conduction-band bottom.", "At a charge of +1, it has 2 Se at 2.42 Å. At a charge of −1, it has 6 In at 2.76 to 2.81 Å.", "The defect's own relaxation in DD-RSH-CAM gained 0.02 eV at +3, 0.01 eV at +2, 0.01 eV at +1, 0.01 eV at 0, 0.01 eV at −1, 0.01 eV at −2 and 0.01 eV at −3.", "The following capture's numbers are only for information, and aren't settled, since one of its two states isn't counted as stable. At a charge of −1 the defect can capture a hole from the valence-band top, which frees 1.20 eV. The atoms then move, by 2.8 amu^½ Å in mass-weighted distance, and give 0.22 eV to phonons, so the emission peaks at 0.99 eV. Of that relaxation, 0.06 eV is the correction for the cell's size, mostly for the ions' polarisation beyond it. The motion and its forces are only those within the cell. By the forces that set off that motion, the phonons' mean energy is 20 meV, and so the Huang–Rhys factor is 11. That makes the band 0.15 eV wide at half its height in the cold, and 0.25 eV at 300 K. The two states' parabolas cross 1.1 eV up, which is the classical barrier to capture without light. Any error in DD-RSH-CAM's gap passes into these energies. This capture is at the level (0/−1), 1.20 eV above the valence-band top and 0.24 eV below the conduction-band bottom. That isn't among the levels above, since the state at a charge of 0 misses being stable by 0.09 eV where it comes nearest. In that state, with one unpaired electron and 37% of the atoms' spin on one Au and three In, it has 6 In at 2.78 Å.", "At a charge of −3 at least one starting structure didn't settle, or moved atoms too far out for this cell, and is left out. Where Au has a partly filled d or f shell, its levels are less sure, since its starting structures and spins come from semilocal functionals, and a hybrid too can misplace such a shell."]}, "run_times": ["HSE06 single point, with a search for lower states, in our DFT code (48 atoms): 267 s on 8 vCPUs (AMD EPYC).", "HSE06 relaxation, with a search for lower states, in our DFT code, 8 runs (48 to 49 atoms): 205 to 895 s each on 8 vCPUs (AMD EPYC, Intel Xeon).", "HSE06 band edges of the host in our DFT code, 2 runs (4 atoms): 10 to 22 s each on 16 vCPUs (Intel Xeon).", "HSE06 relaxation of the host's own cell in our DFT code (4 atoms): 19 s on 8 vCPUs (Intel Xeon).", "DD-RSH-CAM single point, with a search for lower states, in our DFT code, 2 runs (48 to 49 atoms): 347 to 613 s each on 8 vCPUs (AMD EPYC, Intel Xeon).", "DD-RSH-CAM relaxation, with a search for lower states, in our DFT code, 8 runs (48 to 49 atoms): 335 to 2,128 s each on 8 vCPUs (Intel Xeon).", "DD-RSH-CAM band edges of the host in our DFT code, 2 runs (4 atoms): 13 to 27 s each on 16 vCPUs (Intel Xeon).", "DD-RSH-CAM relaxation of the host's own cell in our DFT code (4 atoms): 23 s on 8 vCPUs (Intel Xeon).", "HSE06 single point of a reference in our DFT code (1 atoms): 9 s on 8 vCPUs (AMD EPYC).", "r²SCAN+rVV10 single point, with a search for lower states, in our DFT code, 4 runs (48 to 49 atoms): 53 to 157 s each on 8 vCPUs (AMD EPYC, Intel Xeon).", "r²SCAN+rVV10 single point of a reference in our DFT code (1 atoms): 4 s on 8 vCPUs (AMD EPYC).", "G₀W₀ of the host in our DFT code (4 atoms): 77 s on 16 vCPUs (Intel Xeon).", "G₀W₀ of a doped supercell in our DFT code (49 atoms): 684 s on 16 vCPUs (Intel Xeon)."]}